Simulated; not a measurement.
{"formula": "LuVF7", "space_group": "P2_1/m", "property": "orbital make-up of the electronic states", "method": {"name": "r²SCAN+U (U = 1 eV on V), with Löwdin's projections of the states", "program": "our DFT code", "known_error": "In our tests on eleven compounds of Cr to Ni, VASP's U, which acts on other orbitals than our DFT code's, gave the d states 1 to 9 points more of the valence edge, in one made the lowest empty state another band's, and moved the d states' centre up by up to 0.4 eV and the anion's p down by up to 0.6 in the five where those were compared, while another choice of orbitals often changes a share by 10 to 60% of itself."}, "notes": ["Our DFT code projects the states on free atoms' orbitals, made orthogonal by Löwdin's method, and our own script averages over energy, so counts and shares are approximate.", "A shell's centre is the mean energy of the middle 80% of its filled states, over all its element's atoms, and its marks are the means around their 10% and 90% points. Its count includes its share of the bonds, so a formally empty shell has one too.", "What a shell has below the lowest energy that is counted, as in the 2s bands of N, O and F, is left out, so its count can be short.", "Energies are from the valence-band top, and states are counted down to −12 eV. A shell may have gaps between its marks, so its centre is a mean and needn't be a level. Weight in a distant band can pull a mark far out, and the centre too.", "The U lowers the filled states of the shell that it acts on and raises the empty ones, so these figures depend on its size.", "The shares of the highest filled and the lowest empty state are means over any states that are degenerate with them. Those within 0.3 eV can differ, since a flatter band nearby can outweigh that state.", "The rest of the states lies in shells that aren't named, such as most elements' outer s, or in no orbital, as between the atoms. Most metals' empty p shells aren't projected on, so their neighbours' counts and shares take in part of that weight.", "The d shell of Lu is wide enough to take in part of the neighbours' states, so its weight in the filled states can be too high.", "r²SCAN puts Lu's filled 4f levels too high, so their centre is too shallow.", "These states are calculated without spin–orbit coupling, which would split Lu 4f.", "The remaining notes are on the crystal's structure and ground state.", "In our tests on five chlorides and bromides, the gap in r²SCAN with a U was up to 1.5 eV too narrow. We have tested no fluoride, whose gap may be several eV too narrow.", "r²SCAN+U can choose the wrong magnetic order, or give one to a crystal that really has none.", "A U can give moments to a compound with one d electron that really has none, as it does the metal SrVO₃, and VO₂, whose ions really pair."], "caution": "The crystal's structure or ground state is in some doubt; see the notes after the results.", "structure": {"cell": {"a": 5.778, "b": 5.475, "c": 8.158, "beta": 106.44}, "sites": [["Lu", "2e", 0.1292, 0.25, 0.204], ["V", "2e", 0.337, 0.25, 0.7273], ["F", "2a", 0, 0, 0], ["F", "2e", 0.2751, 0.25, 0.4955], ["F", "2e", 0.397, 0.25, 0.9499], ["F", "4f", 0.1022, 0.0052, 0.7049], ["F", "4f", 0.4277, 0.509, 0.262]], "relaxed_in": "r²SCAN+U (U = 1 eV on V)", "starting_structure": "a guess, made by putting other elements into another crystal's structure, and relaxing or resizing it with learned potentials"}, "values": {"filled_shells": {"Lu 5d": {"electrons_per_atom": 0.9, "centre_eV": -4.5, "lower_mark_eV": -5.8, "upper_mark_eV": -2.9}, "Lu 4f": {"electrons_per_atom": 14.0, "centre_eV": -1.97, "lower_mark_eV": -2.6, "upper_mark_eV": -1.8}, "V 3d": {"electrons_per_atom": 2.7, "centre_eV": -4.0, "lower_mark_eV": -6.1, "upper_mark_eV": 0.0}, "F 2p": {"electrons_per_atom": 5.5, "centre_eV": -3.86, "lower_mark_eV": -5.6, "upper_mark_eV": -2.4}}, "shares_within_0.3_eV_of_the_valence_band_top_percent": {"V 3d": 70, "F 2p": 27, "Lu 5d": 1, "the rest": 2}, "shares_within_0.3_eV_of_the_conduction_band_bottom_percent": {"V 3d": 78, "F 2p": 19, "Lu 5d": 1, "the rest": 2}, "shares_of_the_highest_filled_state_percent": {"V 3d": 69, "F 2p": 28, "Lu 4f": 1, "the rest": 2}, "shares_of_the_lowest_empty_state_percent": {"V 3d": 79, "F 2p": 18, "Lu 5d": 1, "the rest": 2}}, "ground_state": {"method": "r²SCAN+U", "program": "our DFT code", "energy_above_hull_meV_per_atom": 0, "magnetic_order": "antiferromagnetic"}, "notes_on_the_results": {"notes": ["The remaining notes are on the crystal's structure and ground state.", "The electrons with a U may settle in several states, and this is the lowest that a search found in this cell."]}, "run_times": {"this_property": ["Our DFT code, r²SCAN+U single point with density of states (36 atoms, 4×4×4 k-mesh, 7×7×7 k-mesh for the density of states, spin-polarised): 3.9 min on 16 vCPUs (Intel Xeon)."]}}